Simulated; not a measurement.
{"formula": "Rb3LuCl6", "space_group": "R-3", "property": "spin–orbit splittings at the band edges", "method": {"name": "r²SCAN with spin–orbit coupling", "program": "dft", "known_error": "In our tests on 11 semiconductors with no atom heavier than tellurium, r²SCAN's split-off energies were typically 5% under the measured ones (in Carrier and Wei, arXiv:cond-mat/0403409), while its gaps are usually too narrow, and its spin splittings have had only one test against measurement (Sakano et al., arXiv:1205.3005)."}, "notes": ["The bands, and so the gap, were made self-consistent with spin–orbit coupling, with no atom moved.", "The crystal has an inversion, which with time reversal keeps every level twofold, so no band's spins are split.", "The remaining notes are on the crystal's structure and ground state.", "The gap of a halide in r²SCAN+rVV10 is typically 25 to 35% too narrow, by our tests."], "caution": "Some of these results are doubtful; see the notes after them.", "values": {"r²SCAN_gap_without_the_coupling_eV": 5.84, "r²SCAN_gap_with_the_coupling_eV": 5.8, "valence_top_at": "Γ", "conduction_bottom_at": "Γ", "valence_spin_splitting_meV": 0, "valence_spin_splitting_coefficient_α_eV_Å": 0, "conduction_spin_splitting_meV": 0, "conduction_spin_splitting_coefficient_α_eV_Å": 0}, "structure": {"cell": {"a": 8.02, "c": 17.929}, "sites": [["Rb", "3a", 0, 0, 0], ["Rb", "6c", 0, 0, 0.2642], ["Lu", "3b", 0, 0, 0.5], ["Cl", "18f", 0.0441, 0.282, 0.5831]], "relaxed_in": "r²SCAN+rVV10", "starting_structure": "a calculated one from the Alexandria database"}, "ground_state": {"method": "r²SCAN+rVV10", "program": "dft", "energy_above_hull_meV_per_atom": 35, "magnetic_order": "none"}, "notes_on_the_results": {"notes": ["Without the coupling, the valence edge at Γ has three levels within 115 meV. With it, the second pair of levels there lies 98 meV lower than the first, and the third 169 meV lower. The closest fit to one threefold level has a split-off energy of 90 meV. That doesn't count as a value, since without the coupling another level lies only 48 meV beyond them, and may be among those pairs.", "Without the coupling, the conduction edge isn't a threefold level that lies clear of the other bands, so it gets no split-off energy.", "The remaining notes are on the crystal's structure and ground state.", "The crystal lies 35 meV per atom above another structure of this formula, one from the Materials Project in space group C2/c."]}, "run_times": {"this_property": ["r²SCAN single point, 2 runs (10 atoms): 9 s (3×3×3 k-mesh) and 16 s (5×5×5 k-mesh) on 4 vCPUs (Intel Xeon).", "r²SCAN single point with band energies, 2 runs (10 atoms, 3×3×3 k-mesh): 9 s (bands at 3 k-points) and 19 s (bands at 46 k-points) on 4 vCPUs (Intel Xeon).", "r²SCAN+SOC single point with band energies (10 atoms, 3×3×3 k-mesh, with a search for the band edges over many further k-points): 11 s on 16 vCPUs (Intel Xeon).", "Together these used 6.5 vCPU-minutes."]}}